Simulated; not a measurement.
{"formula": "Sr2CaTe3", "space_group": "P-3m1", "property": "large polarons", "method": {"name": "r²SCAN+rVV10, by Fröhlich's model and Feynman's solution of it, from the band masses, the Born charges and the vibrations at Γ, with the response to a field in r²SCAN", "program": "dft", "known_error": "In our tests on six simple semiconductors and halides, the electrons' coupling lay within 20% of the value that follows from measurements in five (listed by Devreese, arXiv:cond-mat/0004497) and was half of it in CuCl (whose measured phonon we took from memory), and holes, edges of d or f bands and compounds of Pb, Bi or Po weren't tested."}, "notes": ["Spin–orbit coupling is left out. Where an edge is made of the levels of Te, other than s levels, it can change that carrier's mass severalfold, and the other values change with the mass.", "Masses are in electron masses, at the polar phonons' energy from each band edge, and α is the Fröhlich coupling. The model leaves out short-range forces, which can trap a carrier whatever its α.", "The remaining notes are on the crystal's structure and ground state.", "The gap in r²SCAN+rVV10 is typically 20 to 30% too narrow, by our tests.", "With spin–orbit coupling a gap in r²SCAN+rVV10 is usually too narrow, so it needn't be nearer the real one than the gap without."], "values": {"electron_frohlich_coupling": 1.3, "electron_polaron_binding_meV": 30, "electron_polaron_mass_m_e": 0.46, "hole_frohlich_coupling": 1.46, "hole_polaron_binding_meV": 34, "hole_polaron_mass_m_e": 0.7, "mean_longitudinal_polar_phonon_meV": 23}, "structure": {"cell": {"a": 4.637, "c": 11.369}, "sites": [["Sr", "2d", "1/3", "2/3", 0.3283], ["Ca", "1a", 0, 0, 0], ["Te", "1b", 0, 0, 0.5], ["Te", "2d", "1/3", "2/3", 0.8442]], "relaxed_in": "r²SCAN+rVV10", "starting_structure": "a calculated one from the Open Quantum Materials Database"}, "ground_state": {"method": "r²SCAN+rVV10", "program": "dft", "energy_above_hull_meV_per_atom": 6, "magnetic_order": "none"}, "notes_on_the_results": {"notes": ["ε∞ is 5.56 and ε₀ is 10.5, and 1/ε∞ − 1/ε₀, as a mean over directions, is 0.0849. The longitudinal polar modes that screen most lie between 21 and 26 meV.", "Electrons, at M: the conductivity mass is 0.35, and α uses ⟨√m⟩² = 0.39. Summed over the polar modes, α is 1.30, and with a mean phonon of 23 meV the length √(ħ/2mω) is 20.5 Å. The polaron is bound by 30.3 meV, and its mass is 0.46. With the band's anisotropy, the coupling is taken to add to the polaron's mass as α = 1.49 would in a round band. By direction and band, the masses run from about 0.26 to 1.3 or more, so one mass stands for them only roughly.", "Holes, at Γ: the conductivity mass is 0.53, and α uses ⟨√m⟩² = 0.50, over 3 bands. Summed over the polar modes, α is 1.46, and with a mean phonon of 23 meV the length √(ħ/2mω) is 18.3 Å. The polaron is bound by 34.1 meV, and its mass is 0.70. By direction and band, the masses run from about 0.18 to 0.82 or more, so one mass stands for them only roughly."]}, "run_times": {"this_property": ["r²SCAN+rVV10 finite-difference Γ-point phonons with their ground state (6 atoms, 72 k-points): 18 s on 16 vCPUs (AMD EPYC).", "r²SCAN DFPT permittivity and Born charges with their ground state (6 atoms, 72 k-points, further k-points of its own for the field's response): 29 s on 4 vCPUs (AMD EPYC).", "r²SCAN+rVV10 single point with band energies, 2 runs (6 atoms, 50 k-points): 12 s (bands at 98 k-points) and 13 s (bands at 56 k-points) on 4 vCPUs (Intel Xeon).", "Together these used 8.4 vCPU-minutes."]}}